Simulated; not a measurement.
{"formula": "Sm3GaC", "space_group": "Pm-3m", "property": "electric field gradients and quadrupole couplings", "method": {"name": "r²SCAN", "program": "our DFT code", "known_error": "In our tests on 74 crystals, 83 quadrupole couplings of various elements lay typically 10% from the measured ones, and within 25% four times in five, though small ones can be far off."}, "notes": ["The gradients are for atoms at rest. Vzz is the tensor's principal value of largest size.", "In our tests on five metals of lanthanides with 4f in the core, each relaxed in both codes, our DFT code's and VASP's gradients at atoms other than the lanthanide and Pt differed by up to a quarter, and small ones and their asymmetries by more.", "The remaining notes are on the crystal's structure and ground state.", "Sm is calculated as trivalent, with its 4f electrons held in the core, so their moment and levels are left out. Its PAW file is pslibrary's, regenerated with an added f projector that was set by agreement with VASP."], "structure": {"cell": {"a": 4.982}, "sites": [["Sm", "3c", 0, 0.5, 0.5], ["Ga", "1a", 0, 0, 0], ["C", "1b", 0.5, 0.5, 0.5]], "relaxed_in": "r²SCAN", "starting_structure": "a calculated one from the Materials Project"}, "values": {"sites": {"Sm": {"Vzz_1e21_V_per_m2": null}, "Ga": {"Vzz_1e21_V_per_m2": 0.0}, "C": {"Vzz_1e21_V_per_m2": 0.0}}}, "ground_state": {"method": "r²SCAN", "program": "our DFT code", "energy_above_hull_meV_per_atom": 17, "magnetic_order_without_4f_moments": "none"}, "notes_on_the_results": {"notes": ["In 10²¹ V/m², Vzz comes out as −42.4 (asymmetry 0.00) at Sm. That isn't given as a value, since the 4f electrons are frozen as a round shell, which leaves out their own gradient."]}, "run_times": {"this_property": ["Our DFT code, r²SCAN single point with electric field gradients, 2 runs (5 atoms): 10 s (1,458 k-points) and 17 s (3,456 k-points) on 4 vCPUs (AMD EPYC)."]}}